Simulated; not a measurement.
{"formula": "BiPO4", "space_group": "P2_1/m", "property": "Seebeck coefficient against doping and temperature", "of": {"carriers": "holes"}, "method": {"name": "Boltzmann equation at a constant relaxation time, on r²SCAN's bands with spin–orbit coupling", "program": "The DFT code and BoltzTraP2 26.3.1", "known_error": "In our only tests with gaps over 1 eV in r²SCAN, on three oxides and TiCoSb, whose gaps reach 2.2 eV, it fell short of all 14 measured coefficients, typically by a third."}, "notes": ["BoltzTraP2 interpolated the bands from 510 k-points that symmetry leaves distinct, and misses further points near the edges by about 2 meV.", "Each mass is that of one parabolic band with as many holes and the same conductivity or Seebeck coefficient.", "The values without an axis are for grains of all orientations side by side. In so low a symmetry the axes are the conductivity's principal ones, which are found anew at each doping and temperature.", "While one sign of carrier conducts, the coefficient depends on how the relaxation time changes with energy, and not on its length. The second set of values has scattering in proportion to the density of states, which in doped crystals missed measurements by more, nearly always falling short, and sometimes had the wrong sign.", "Doping only moves the Fermi level in the static crystal's bands, which is crude at 10²¹ per cm³. Phonon drag and polarons are left out, and whether the crystal can be so doped or so heated isn't calculated.", "The remaining notes are on the crystal's structure and ground state.", "With spin–orbit coupling a gap in r²SCAN is usually too narrow, so it needn't be nearer the real one than the gap without."], "caution": "The crystal's structure or ground state is in some doubt; see the notes after the results.", "structure": {"cell": {"a": 4.729, "b": 7.105, "c": 4.883, "beta": 96.7}, "sites": [["Bi", "2e", 0.1627, 0.25, 0.1398], ["P", "2e", 0.6933, 0.25, 0.6259], ["O", "2e", 0.3675, 0.25, 0.605], ["O", "2e", 0.7639, 0.25, 0.324], ["O", "4f", 0.1741, 0.5801, 0.2094]], "relaxed_in": "r²SCAN", "starting_structure": "a calculated one from the Materials Project"}, "values": {"net_doping_per_cm3": [1e+18, 1e+19, 1e+20, 1e+21], "seebeck_coefficient_microvolt_per_K": {"300 K": [566, 369, 184, 77], "600 K": [683, 485, 294, 141], "900 K": [756, 558, 363, 186]}, "seebeck_coefficient_with_scattering_by_density_of_states_microvolt_per_K": {"300 K": [508, 312, 130, 1], "600 K": [598, 400, 206, 45], "900 K": [660, 462, 266, 90]}, "seebeck_coefficient_by_axis_microvolt_per_K": {"best conducting": {"300 K": [562, 365, 180, 66], "600 K": [670, 473, 280, 124], "900 K": [740, 542, 346, 170]}, "second": {"300 K": [574, 377, 191, 90], "600 K": [699, 501, 309, 157], "900 K": [771, 573, 377, 197]}, "third": {"300 K": [564, 367, 183, 90], "600 K": [695, 498, 307, 161], "900 K": [779, 581, 386, 211]}}, "conductivity_over_relaxation_time_1e18_per_ohm_m_s": {"300 K": [0.029, 0.29, 2.8, 24], "600 K": [0.025, 0.25, 2.5, 21], "900 K": [0.02, 0.2, 2.0, 18]}, "conductivity_over_relaxation_time_by_axis_1e18_per_ohm_m_s": {"best conducting": {"300 K": [0.05, 0.5, 4.8, 37], "600 K": [0.041, 0.41, 3.9, 31], "900 K": [0.031, 0.31, 3.0, 25]}, "second": {"300 K": [0.028, 0.28, 2.8, 26], "600 K": [0.026, 0.26, 2.6, 24], "900 K": [0.023, 0.23, 2.3, 21]}, "third": {"300 K": [0.009, 0.09, 0.88, 7.6], "600 K": [0.0081, 0.081, 0.8, 7.2], "900 K": [0.0071, 0.071, 0.71, 6.6]}}, "fermi_level_below_the_valence_band_top_eV": {"300 K": [-0.11, -0.04, 0.03, 0.17], "600 K": [-0.27, -0.15, -0.03, 0.13], "900 K": [-0.48, -0.3, -0.12, 0.09]}, "conductivity_mass_in_electron_masses": {"300 K": [0.98, 0.98, 0.99, 1.2], "600 K": [1.1, 1.1, 1.1, 1.4], "900 K": [1.4, 1.4, 1.4, 1.6]}, "seebeck_mass_in_electron_masses": {"300 K": [1.8, 1.8, 1.8, 2.7], "600 K": [2.2, 2.2, 2.2, 2.8], "900 K": [2.6, 2.6, 2.6, 2.8]}, "highest_power_factor_over_relaxation_time_1e10_W_per_m_K2_s": {"300 K": 14, "600 K": 41, "900 K": 61}, "doping_at_that_power_factor_per_cm3": {"300 K": 1e+21, "600 K": 1e+21, "900 K": 1e+21}, "seebeck_coefficient_at_that_power_factor_microvolt_per_K": {"300 K": 77, "600 K": 141, "900 K": 186}, "with_a_coefficient_of_at_least_100_microvolt_per_K": {"highest_power_factor_over_relaxation_time_1e10_W_per_m_K2_s": {"300 K": 11}, "doping_at_that_power_factor_per_cm3": {"300 K": 4e+20}, "seebeck_coefficient_at_that_power_factor_microvolt_per_K": {"300 K": 101}}, "gap_of_these_bands_eV": 3.89}, "ground_state": {"method": "r²SCAN", "program": "dft", "energy_above_hull_meV_per_atom": 0, "magnetic_order": "none"}, "notes_on_the_results": {"notes": ["The bands have a gap of 3.89 eV, against a gap of 4.54 eV without spin–orbit coupling.", "Within 0.3 eV of their top, the valence bands have maxima at the zone-boundary point k = (0, 0.5, 0.5) (one valley, shared by 2 bands) and at the zone-boundary point k = (0.5, 0.5, 0) (one valley, shared by 2 bands, 0.18 eV lower). Here k is in the reciprocal axes of the conventional cell. Valleys with a barrier of under 15 meV between them count as one.", "The highest power factor is sought among the dopings of 10¹⁷ to 10²¹ per cm³ that give the coefficient the carriers' own sign, and leave the Fermi level within 0.5 eV of the gap. At 300, 600 and 900 K it is still rising at one of those limits. At 300 K its coefficient is under 100 μV/K in size, so the carriers' own conduction of heat would leave a poor thermoelectric.", "The remaining notes are on the crystal's structure and ground state.", "The crystal's relaxation moved far from the starting structure.", "Without spin–orbit coupling, a wide gap in r²SCAN of an oxide of Bi is typically within about 10% of the measured edge of absorption."]}, "run_times": {"this_property": ["r²SCAN+SOC single point with band energies, 3 runs (12 atoms, 60 k-points): from 15 s (bands at 80 k-points) to 40 s (bands at 278 k-points) on 16 vCPUs (AMD EPYC), summing to 82 s.", "BoltzTraP2, band interpolation and Boltzmann transport (12 atoms, 9 bands, 510 irreducible k-points): 6 s on 4 vCPUs (AMD EPYC).", "BoltzTraP2, band interpolation and search for valleys (12 atoms, 9 bands, 510 irreducible k-points): 4 s on 4 vCPUs (AMD EPYC).", "Together these used 23 vCPU-minutes."]}}